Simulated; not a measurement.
{"series": "Added F atoms in amorphous In–Ga–Zn oxides with In:Ga = 1:2", "what_changes": "Zn's share of the cations, and the rate of cooling where the members' names differ in it", "about": "These values are gathered from the members' own records, and the series may have further members that aren't given here. A pair of members is compared in the methods that have both. The methods disagree on it if two put it in opposite orders, each by more than any stated margin, and it's otherwise too close to tell if one is within that margin. Signs are counted likewise. A percentage is null where the mean size is within the margin. Agreement between methods doesn't show that they're right.", "quantities": [{"quantity": "the mean over sites of the barrier of the lowest hop found at charge −1 (F moves to another place), in eV", "methods_and_checks": ["Plane-wave PAW DFT in our DFT code, in periodic amorphous cells of about 72 metal atoms that a learned potential quenched and r²SCAN relaxed. r²SCAN found the structures, and the hybrids are single points there. DD-PBE0 has 1/ε∞ of exact exchange, and HISS is a double range-separated hybrid. Each site is an O that was chosen at random, apart from its cell's others. \"HSE06, relaxed\" is no single point, but has each structure converged again in HSE06. At each charge DFT relaxed starting structures about the site. Where a first round of those gave a form of the wanted sort, with an even number of electrons, a learned potential proposed more. The lowest form of that sort was taken, which needn't be the lowest in the cell. Where hops were searched, it then settled, step by step, into any lower minimum that it reaches with its charge kept, either over less than 0.2 eV or, if that minimum is no hop away, by a way no higher than its lowest hop. The film wasn't annealed about it. Only the ion F⁻ was searched, between the film's atoms or in the place of an O that it pushes out. The first starts lay within about 3.5 Å of the chosen O, and were followed wherever they relaxed to. A hop moves the defect by over 1.5 Å, or changes which anions are bonded to each other. It keeps its charge all the way, and in r²SCAN has a barrier back of at least 0.15 eV. Ways on which the charge leaves for a band weren't aimed at, and don't count. A move of under 2.5 Å counts only if the ion both loses a metal and gains one. Changing places with an O was hardly searched. A hop may only cross the void that it's in, and leaving that can take several times as much, so the lowest doesn't show how mobile it is. A hop's barrier is r²SCAN's highest saddle over the start, with no zero-point energy or correction for images. Where it has several, those within 0.1 eV of that one were tested too, and some lower ones, as where its prefactor is large. Its rate adds the waiting time over any of them that lengthens the wait by a quarter or more in some method. An untested one may still be the slowest. A rate is along that one way, and counts no time in any minimum but the start. A hop's end may fall further. A single hop may be undone, so these aren't the activation energies of diffusion. A hop is a site's lowest of its sort in r²SCAN, even where the defect would sooner ionise. A site has no value where none of that sort was converged, and may have none where its search suggests a lower one, so those that have one needn't be typical. Nor has it one in a method in which the hop is shallow, with a filled level at its start or a counted saddle over the conduction edge or within 0.3 eV of it. Of a site's hops that end with the same sort of bonds among anions, only the lowest counts, and none does where a lower way was left unjoined. Two sites that lead to one form and hop count once. The methods share their sites, so they can agree on a difference that is only the sites' scatter. At 14 sites of seven such defects in two compositions, r²SCAN's search was repeated with about twice the starts and paths. Two, of F and Cl in an O's place, found lower starts and hadn't ended. Of the others' 14 lowest barriers, eight stayed within 0.05 eV, and six fell, by 3 to 23%, so a lower hop is often missed. Converged again in cells four times as large, in r²SCAN at the lower cutoff, 13 barriers moved by 0.06 eV (root mean square; 4% of their mean), and one of them by about 20%. Another, which moves 26 atoms, didn't converge there. At the same structures, 94 r²SCAN barriers, none of them O₂'s, differed in VASP by 0.05 eV (root mean square; 4% of their mean), and the oxide ion's by 9%. Against the RPA at the same structures, 131 barriers of F, Cl, N₂ and the oxide ion differed by 8% in r²SCAN, 4% in HSE06, 5% in DD-PBE0 and 14% in HISS (root mean squares, over their mean of 1.3 eV). These defects' prefactors weren't tested, and nor was the harmonic approximation. We know of no measured barrier or rate that is surely this defect's, so these values are unchecked."], "members": [{"member": "In:Ga:Zn = 1:2:0, cooled at 10 K/ps", "note": "Over 14 of 16 sites, with a standard error of about 0.09.", "r²SCAN": 1.08, "HSE06": 1.11, "DD-PBE0": 1.13, "HISS": 1.21, "HSE06, relaxed": 1.11}, {"member": "In:Ga:Zn = 1:2:1, cooled at 10 K/ps", "note": "Over 16 of 16 sites, with a standard error of about 0.09.", "r²SCAN": 0.92, "HSE06": 0.93, "DD-PBE0": 0.94, "HISS": 0.99, "HSE06, relaxed": 0.92}], "agreement": {"margin": 0.13, "all methods": {"on_each_member's_sign": {"agree": 2, "disagree": 0}, "on_each_pair's_order": {"agree": 1, "disagree": 0}}, "HSE06 against r²SCAN": {"on_each_member's_sign": {"agree": 2, "disagree": 0}, "on_each_pair's_order": {"agree": 1, "disagree": 0}, "mean_difference": 0.02, "mean_absolute_difference_as_percent_of_the_mean_size": 2.0, "mean_absolute_difference_in_changes_between_members_as_percent_of_their_mean_size": 12.5}, "DD-PBE0 against r²SCAN": {"on_each_member's_sign": {"agree": 2, "disagree": 0}, "on_each_pair's_order": {"agree": 1, "disagree": 0}, "mean_difference": 0.035, "mean_absolute_difference_as_percent_of_the_mean_size": 3.5, "mean_absolute_difference_in_changes_between_members_as_percent_of_their_mean_size": 18.7}, "HISS against r²SCAN": {"on_each_member's_sign": {"agree": 2, "disagree": 0}, "on_each_pair's_order": {"agree": 1, "disagree": 0}, "mean_difference": 0.1, "mean_absolute_difference_as_percent_of_the_mean_size": 10.0, "mean_absolute_difference_in_changes_between_members_as_percent_of_their_mean_size": 37.5}, "HSE06, relaxed against r²SCAN": {"on_each_member's_sign": {"agree": 2, "disagree": 0}, "on_each_pair's_order": {"agree": 1, "disagree": 0}, "mean_difference": 0.015, "mean_absolute_difference_as_percent_of_the_mean_size": 1.5, "mean_absolute_difference_in_changes_between_members_as_percent_of_their_mean_size": 18.8}}}, {"quantity": "the mean over sites of log10 of the rate per second of the lowest hop found at charge −1 (F moves to another place), at 400 °C", "methods_and_checks": ["Plane-wave PAW DFT in our DFT code, in periodic amorphous cells of about 72 metal atoms that a learned potential quenched and r²SCAN relaxed. r²SCAN found the structures, and the hybrids are single points there. DD-PBE0 has 1/ε∞ of exact exchange, and HISS is a double range-separated hybrid. Each site is an O that was chosen at random, apart from its cell's others. \"HSE06, relaxed\" is no single point, but has each structure converged again in HSE06. At each charge DFT relaxed starting structures about the site. Where a first round of those gave a form of the wanted sort, with an even number of electrons, a learned potential proposed more. The lowest form of that sort was taken, which needn't be the lowest in the cell. Where hops were searched, it then settled, step by step, into any lower minimum that it reaches with its charge kept, either over less than 0.2 eV or, if that minimum is no hop away, by a way no higher than its lowest hop. The film wasn't annealed about it. Only the ion F⁻ was searched, between the film's atoms or in the place of an O that it pushes out. The first starts lay within about 3.5 Å of the chosen O, and were followed wherever they relaxed to. A hop moves the defect by over 1.5 Å, or changes which anions are bonded to each other. It keeps its charge all the way, and in r²SCAN has a barrier back of at least 0.15 eV. Ways on which the charge leaves for a band weren't aimed at, and don't count. A move of under 2.5 Å counts only if the ion both loses a metal and gains one. Changing places with an O was hardly searched. A hop may only cross the void that it's in, and leaving that can take several times as much, so the lowest doesn't show how mobile it is. A hop's barrier is r²SCAN's highest saddle over the start, with no zero-point energy or correction for images. Where it has several, those within 0.1 eV of that one were tested too, and some lower ones, as where its prefactor is large. Its rate adds the waiting time over any of them that lengthens the wait by a quarter or more in some method. An untested one may still be the slowest. A rate is along that one way, and counts no time in any minimum but the start. A hop's end may fall further. A single hop may be undone, so these aren't the activation energies of diffusion. A hop is a site's lowest of its sort in r²SCAN, even where the defect would sooner ionise. A site has no value where none of that sort was converged, and may have none where its search suggests a lower one, so those that have one needn't be typical. Nor has it one in a method in which the hop is shallow, with a filled level at its start or a counted saddle over the conduction edge or within 0.3 eV of it. Of a site's hops that end with the same sort of bonds among anions, only the lowest counts, and none does where a lower way was left unjoined. Rates are from harmonic transition-state theory with quantum modes and no thermal expansion, times Skodje and Truhlar's tunnelling factor for a parabolic barrier. A prefactor is one saddle's rate divided by exp(−barrier/kT), so it includes the zero-point energy, which the barrier leaves out. Every method's rate has r²SCAN's prefactor, in which any other mode within 15 cm⁻¹ of zero counts as 15. Two sites that lead to one form and hop count once. The methods share their sites, so they can agree on a difference that is only the sites' scatter. At 14 sites of seven such defects in two compositions, r²SCAN's search was repeated with about twice the starts and paths. Two, of F and Cl in an O's place, found lower starts and hadn't ended. Of the others' 14 lowest barriers, eight stayed within 0.05 eV, and six fell, by 3 to 23%, so a lower hop is often missed. Converged again in cells four times as large, in r²SCAN at the lower cutoff, 13 barriers moved by 0.06 eV (root mean square; 4% of their mean), and one of them by about 20%. Another, which moves 26 atoms, didn't converge there. At the same structures, 94 r²SCAN barriers, none of them O₂'s, differed in VASP by 0.05 eV (root mean square; 4% of their mean), and the oxide ion's by 9%. Against the RPA at the same structures, 131 barriers of F, Cl, N₂ and the oxide ion differed by 8% in r²SCAN, 4% in HSE06, 5% in DD-PBE0 and 14% in HISS (root mean squares, over their mean of 1.3 eV). These defects' prefactors weren't tested, and nor was the harmonic approximation. We know of no measured barrier or rate that is surely this defect's, so these values are unchecked."], "members": [{"member": "In:Ga:Zn = 1:2:0, cooled at 10 K/ps", "note": "Over 14 of 16 sites, with a standard error of about 0.71.", "r²SCAN": 5.0, "HSE06": 4.8, "DD-PBE0": 4.6, "HISS": 4.1, "HSE06, relaxed": 4.8}, {"member": "In:Ga:Zn = 1:2:1, cooled at 10 K/ps", "note": "Over 16 of 16 sites, with a standard error of about 0.64.", "r²SCAN": 5.9, "HSE06": 5.9, "DD-PBE0": 5.7, "HISS": 5.4, "HSE06, relaxed": 5.9}], "agreement": {"margin": 1.01, "all methods": {"on_each_member's_sign": {"agree": 2, "disagree": 0}, "on_each_pair's_order": {"agree": 0, "disagree": 0, "too_close_to_tell": 1}}, "HSE06 against r²SCAN": {"on_each_member's_sign": {"agree": 2, "disagree": 0}, "on_each_pair's_order": {"agree": 0, "disagree": 0, "too_close_to_tell": 1}, "mean_difference": -0.1, "mean_absolute_difference_as_percent_of_the_mean_size": 1.8, "mean_absolute_difference_in_changes_between_members_as_percent_of_their_mean_size": null}, "DD-PBE0 against r²SCAN": {"on_each_member's_sign": {"agree": 2, "disagree": 0}, "on_each_pair's_order": {"agree": 0, "disagree": 0, "too_close_to_tell": 1}, "mean_difference": -0.3, "mean_absolute_difference_as_percent_of_the_mean_size": 5.5, "mean_absolute_difference_in_changes_between_members_as_percent_of_their_mean_size": null}, "HISS against r²SCAN": {"on_each_member's_sign": {"agree": 2, "disagree": 0}, "on_each_pair's_order": {"agree": 0, "disagree": 0, "too_close_to_tell": 1}, "mean_difference": -0.7, "mean_absolute_difference_as_percent_of_the_mean_size": 12.8, "mean_absolute_difference_in_changes_between_members_as_percent_of_their_mean_size": null}, "HSE06, relaxed against r²SCAN": {"on_each_member's_sign": {"agree": 2, "disagree": 0}, "on_each_pair's_order": {"agree": 0, "disagree": 0, "too_close_to_tell": 1}, "mean_difference": -0.1, "mean_absolute_difference_as_percent_of_the_mean_size": 1.8, "mean_absolute_difference_in_changes_between_members_as_percent_of_their_mean_size": null}}}, {"quantity": "the mean over sites of the formation energy at charge −1, in eV", "methods_and_checks": ["Plane-wave PAW DFT in our DFT code, in periodic amorphous cells of about 72 metal atoms that a learned potential quenched and r²SCAN relaxed. r²SCAN found the structures, and the hybrids are single points there. DD-PBE0 has 1/ε∞ of exact exchange, and HISS is a double range-separated hybrid. Each site is an O that was chosen at random, apart from its cell's others. \"HSE06, relaxed\" is no single point, but has each structure converged again in HSE06. At each charge DFT relaxed starting structures about the site. Where a first round of those gave a form of the wanted sort, with an even number of electrons, a learned potential proposed more. The lowest form of that sort was taken, which needn't be the lowest in the cell. Where hops were searched, it then settled, step by step, into any lower minimum that it reaches with its charge kept, either over less than 0.2 eV or, if that minimum is no hop away, by a way no higher than its lowest hop. The film wasn't annealed about it. Only the ion F⁻ was searched, between the film's atoms or in the place of an O that it pushes out. The first starts lay within about 3.5 Å of the chosen O, and were followed wherever they relaxed to. A formation energy has the Fermi level at the same method's conduction edge, counts F from ½F₂ at rest, and has Kumagai and Oba's correction for a charge's images. A site that has no such form, as one that traps nothing, has no value. Two sites that lead to one form count once. The methods share their sites, so they can agree on a difference that is only the sites' scatter. At 30 sites of ten such defects in three compositions, r²SCAN's search was repeated with up to twice the starts and other random shakes. Of their 55 forms, 51 kept their energy within 0.05 eV. The other four differed by 0.3 to 0.5 eV (20 to 35% of r²SCAN's mean gap), two each way, so a search can miss a lower form. In cells four times as large, relaxed again in r²SCAN at the lower cutoff and with no new search, 55 formation energies moved by 0.13 eV, and 39 levels by 0.12 (root mean squares; both about 9% of that gap). Those of charged added O, of two holes and of two trapped electrons moved by up to 0.5. At the same structures, 16 r²SCAN levels differed in VASP by 0.04 eV, and 47 formation energies by 0.08 (root mean squares; 3 and 6% of that gap). No energy or level of this defect in an amorphous film was compared with a measurement, so those and their trends with composition are unchecked. In crystals, the enthalpies of making ZnF₂ and GaF₃ from their metals' oxides and F₂, with O₂ given off, were compared with measured ones, at 298 K and with r²SCAN's harmonic modes. HSE06's were 2.5% off (0.05 eV for each F; a root mean square), within our bar of 0.2 eV, r²SCAN's and DD-PBE0's 3%, and HISS's 6%. HSE06's gap of amorphous InGaZnO₄ is 21% under measured ones, and DD-PBE0's and HISS's are 8 to 9% over."], "members": [{"member": "In:Ga:Zn = 1:2:0, cooled at 10 K/ps", "note": "Over 15 of 16 sites, with a standard error of about 0.06. Hops were searched at 15 sites, which lets a form settle lower.", "r²SCAN": -3.24, "HSE06": -3.19, "DD-PBE0": -3.68, "HISS": -3.84, "HSE06, relaxed": -3.21}, {"member": "In:Ga:Zn = 1:2:1, cooled at 10 K/ps", "note": "Over 16 of 16 sites, with a standard error of about 0.06. Hops were searched at 15 sites, which lets a form settle lower.", "r²SCAN": -3.27, "HSE06": -3.24, "DD-PBE0": -3.75, "HISS": -3.88, "HSE06, relaxed": -3.27}], "agreement": {"margin": 0.09, "all methods": {"on_each_member's_sign": {"agree": 2, "disagree": 0}, "on_each_pair's_order": {"agree": 0, "disagree": 0, "too_close_to_tell": 1}}, "HSE06 against r²SCAN": {"on_each_member's_sign": {"agree": 2, "disagree": 0}, "on_each_pair's_order": {"agree": 0, "disagree": 0, "too_close_to_tell": 1}, "mean_difference": 0.04, "mean_absolute_difference_as_percent_of_the_mean_size": 1.2, "mean_absolute_difference_in_changes_between_members_as_percent_of_their_mean_size": null}, "DD-PBE0 against r²SCAN": {"on_each_member's_sign": {"agree": 2, "disagree": 0}, "on_each_pair's_order": {"agree": 0, "disagree": 0, "too_close_to_tell": 1}, "mean_difference": -0.46, "mean_absolute_difference_as_percent_of_the_mean_size": 14.1, "mean_absolute_difference_in_changes_between_members_as_percent_of_their_mean_size": null}, "HISS against r²SCAN": {"on_each_member's_sign": {"agree": 2, "disagree": 0}, "on_each_pair's_order": {"agree": 0, "disagree": 0, "too_close_to_tell": 1}, "mean_difference": -0.605, "mean_absolute_difference_as_percent_of_the_mean_size": 18.6, "mean_absolute_difference_in_changes_between_members_as_percent_of_their_mean_size": null}, "HSE06, relaxed against r²SCAN": {"on_each_member's_sign": {"agree": 2, "disagree": 0}, "on_each_pair's_order": {"agree": 0, "disagree": 0, "too_close_to_tell": 1}, "mean_difference": 0.015, "mean_absolute_difference_as_percent_of_the_mean_size": 0.5, "mean_absolute_difference_in_changes_between_members_as_percent_of_their_mean_size": null}}}]}